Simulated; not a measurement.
{"formula": "C13H16O3Si", "space_group": "Cc", "property": "electric field gradients and quadrupole couplings", "method": {"name": "r²SCAN+rVV10", "program": "dft", "known_error": "In our tests on 74 crystals, 83 quadrupole couplings of various elements lay typically 10% from the measured ones, and within 25% four times in five, though small ones can be far off."}, "notes": ["The gradients are for atoms at rest. Vzz is the tensor's principal value of largest size. A coupling is the size of eQVzz/h, for the isotope's tabulated quadrupole moment Q (Stone, IAEA, INDC(NDS)-0833, 2021). A site's number counts its element's sites in the structure's order.", "Our tests had no ²H. Where water or a CH₃, NH₃ or NH₄ group turns, a measured coupling is an average, and can be far smaller.", "The remaining notes are on the crystal's structure and ground state.", "In a crystal of molecules, the gap in r²SCAN+rVV10 was typically 35 to 45% narrower than by G₀W₀ in our tests."], "caution": "Some of these results are doubtful; see the notes after them.", "values": {"sites": {"H1": {"Vzz_1e21_V_per_m2": 2.88, "asymmetry": 0.02, "isotope": "2H", "quadrupole_coupling_size_MHz": 0.199, "highest_NQR_line_MHz": 0.15}, "H2": {"Vzz_1e21_V_per_m2": 2.77, "asymmetry": 0.02, "isotope": "2H", "quadrupole_coupling_size_MHz": 0.191, "highest_NQR_line_MHz": 0.145}, "H3": {"Vzz_1e21_V_per_m2": 2.68, "asymmetry": 0.01, "isotope": "2H", "quadrupole_coupling_size_MHz": 0.185, "highest_NQR_line_MHz": 0.139}, "H4": {"Vzz_1e21_V_per_m2": 2.81, "asymmetry": 0.03, "isotope": "2H", "quadrupole_coupling_size_MHz": 0.194, "highest_NQR_line_MHz": 0.147}, "H5": {"Vzz_1e21_V_per_m2": 2.89, "asymmetry": 0.02, "isotope": "2H", "quadrupole_coupling_size_MHz": 0.2, "highest_NQR_line_MHz": 0.151}, "H6": {"Vzz_1e21_V_per_m2": 2.96, "asymmetry": 0.13, "isotope": "2H", "quadrupole_coupling_size_MHz": 0.205, "highest_NQR_line_MHz": 0.16}, "H7": {"Vzz_1e21_V_per_m2": 2.88, "asymmetry": 0.03, "isotope": "2H", "quadrupole_coupling_size_MHz": 0.199, "highest_NQR_line_MHz": 0.151}, "H8": {"Vzz_1e21_V_per_m2": 2.66, "asymmetry": 0.07, "isotope": "2H", "quadrupole_coupling_size_MHz": 0.184, "highest_NQR_line_MHz": 0.141}, "H9": {"Vzz_1e21_V_per_m2": 2.69, "asymmetry": 0.06, "isotope": "2H", "quadrupole_coupling_size_MHz": 0.186, "highest_NQR_line_MHz": 0.142}, "H10": {"Vzz_1e21_V_per_m2": 2.84, "asymmetry": 0.02, "isotope": "2H", "quadrupole_coupling_size_MHz": 0.196, "highest_NQR_line_MHz": 0.148}, "H11": {"Vzz_1e21_V_per_m2": 2.82, "asymmetry": 0.11, "isotope": "2H", "quadrupole_coupling_size_MHz": 0.195, "highest_NQR_line_MHz": 0.151}, "H12": {"Vzz_1e21_V_per_m2": 2.85, "asymmetry": 0.02, "isotope": "2H", "quadrupole_coupling_size_MHz": 0.197, "highest_NQR_line_MHz": 0.149}, "H13": {"Vzz_1e21_V_per_m2": 2.87, "asymmetry": 0.03, "isotope": "2H", "quadrupole_coupling_size_MHz": 0.198, "highest_NQR_line_MHz": 0.15}, "H14": {"Vzz_1e21_V_per_m2": 2.78, "asymmetry": 0.03, "isotope": "2H", "quadrupole_coupling_size_MHz": 0.192, "highest_NQR_line_MHz": 0.145}, "H15": {"Vzz_1e21_V_per_m2": 2.75, "asymmetry": 0.04, "isotope": "2H", "quadrupole_coupling_size_MHz": 0.19, "highest_NQR_line_MHz": 0.145}, "H16": {"Vzz_1e21_V_per_m2": 2.85, "asymmetry": 0.03, "isotope": "2H", "quadrupole_coupling_size_MHz": 0.197, "highest_NQR_line_MHz": 0.149}, "Si": {"Vzz_1e21_V_per_m2": 1.92, "asymmetry": 0.16}, "C1": {"Vzz_1e21_V_per_m2": -1.6, "asymmetry": 0.56}, "C2": {"Vzz_1e21_V_per_m2": -0.97, "asymmetry": 0.86}, "C3": {"Vzz_1e21_V_per_m2": -3.54, "asymmetry": 0.64}, "C4": {"Vzz_1e21_V_per_m2": 1.97, "asymmetry": 0.74}, "C5": {"Vzz_1e21_V_per_m2": -1.02, "asymmetry": 0.33}, "C6": {"Vzz_1e21_V_per_m2": 1.85, "asymmetry": 0.39}, "C7": {"Vzz_1e21_V_per_m2": 2.9, "asymmetry": 0.51}, "C8": {"Vzz_1e21_V_per_m2": 3.56, "asymmetry": 0.73}, "C9": {"Vzz_1e21_V_per_m2": 1.36, "asymmetry": 0.42}, "C10": {"Vzz_1e21_V_per_m2": 4.24, "asymmetry": 0.09}, "C11": {"Vzz_1e21_V_per_m2": -3.41, "asymmetry": 0.71}, "C12": {"Vzz_1e21_V_per_m2": -1.2, "asymmetry": 0.05}, "C13": {"Vzz_1e21_V_per_m2": -0.96, "asymmetry": 0.45}, "O1": {"Vzz_1e21_V_per_m2": -13.8, "asymmetry": 0.18, "Vzz_axis": "at 88° to its shortest bond (to C)", "isotope": "17O", "quadrupole_coupling_size_MHz": 8.56, "highest_NQR_line_MHz": 2.55}, "O2": {"Vzz_1e21_V_per_m2": 15.4, "asymmetry": 0.61, "Vzz_axis": "at 38° to its shortest bond (to C)", "isotope": "17O", "quadrupole_coupling_size_MHz": 9.53, "highest_NQR_line_MHz": 2.69}, "O3": {"Vzz_1e21_V_per_m2": 13.6, "asymmetry": 0.08, "Vzz_axis": "at 36° to its shortest bond (to C)", "isotope": "17O", "quadrupole_coupling_size_MHz": 8.44, "highest_NQR_line_MHz": 2.53}}}, "structure": {"cell": {"a": 17.086, "b": 7.327, "c": 12.512, "beta": 129.01}, "sites": [["H", "4a", 0, 0.0101, 0], ["H", "4a", -0.0036, 0.2968, 0.4957], ["H", "4a", 0.0244, 0.302, 0.3827], ["H", "4a", 0.1482, 0.2262, 0.335], ["H", "4a", 0.1772, 0.4433, 0.3054], ["H", "4a", 0.179, 0.0632, 0.7066], ["H", "4a", 0.2025, 0.2442, 0.2532], ["H", "4a", 0.2925, 0.3254, 0.976], ["H", "4a", 0.324, 0.2099, 0.1227], ["H", "4a", 0.3657, 0.0023, 0.4985], ["H", "4a", 0.3979, 0.3931, 0.7642], ["H", "4a", 0.3826, 0.3971, 0.435], ["H", "4a", 0.4148, 0.0971, 0.6589], ["H", "4a", 0.4646, 0.482, 0.6064], ["H", "4a", 0.452, 0.0952, 0.3587], ["H", "4a", 0.4708, 0.1006, 0.1518], ["Si", "4a", 0.0195, 0.3214, 0.0916], ["C", "4a", 0.0262, 0.4302, 0.958], ["C", "4a", 0.0448, 0.3612, 0.4778], ["C", "4a", 0.0993, 0.1663, 0.8997], ["C", "4a", 0.1056, 0.3398, 0.9615], ["C", "4a", 0.1487, 0.3072, 0.262], ["C", "4a", 0.1534, 0.3186, 0.5899], ["C", "4a", 0.2014, 0.4014, 0.0347], ["C", "4a", 0.2024, 0.1798, 0.6806], ["C", "4a", 0.2307, 0.4325, 0.6107], ["C", "4a", 0.2617, 0.2689, 1.0236], ["C", "4a", 0.3208, 0.3537, 0.7124], ["C", "4a", 0.4356, 0.0301, 0.6019], ["C", "4a", 0.4614, 0.4091, 0.5274], ["O", "4a", 0.0281, 0.0643, 0.8259], ["O", "4a", 0.1919, 0.1261, 0.9369], ["O", "4a", 0.305, 0.1996, 0.7565]], "relaxed_in": "r²SCAN+rVV10", "starting_structure": "a measured one from the Crystallography Open Database"}, "ground_state": {"method": "r²SCAN+rVV10", "program": "dft", "energy_above_hull_meV_per_atom": 284, "magnetic_order": "none"}, "notes_on_the_results": {"notes": ["By Löwdin's projections, O1's p orbital along the axis of Vzz holds 1.81 electrons, and the two across it 1.49 each on average; O2's p orbital along the axis of Vzz holds 1.26 electrons, and the two across it 1.71 each on average; O3's p orbital along the axis of Vzz holds 1.28 electrons, and the two across it 1.67 each on average. These counts move charge from anions to cations, so they compare only between sites with like neighbours, and to about 0.03 electron. In our tests such counts followed large changes of a gradient, but not always those of about 10%.", "Where the asymmetry is near 1, Vzz's sign and axis say little.", "The remaining notes are on the crystal's structure and ground state.", "Its volume ends 6% smaller than in the measured structure from which it began. The calculation leaves out thermal and zero-point expansion."]}, "run_times": {"this_property": ["r²SCAN+rVV10 single point with electric field gradients (66 atoms, 60 k-points): 36 s on 16 vCPUs (Intel Xeon).", "r²SCAN+rVV10 single point (66 atoms, 60 k-points): 55 s on 16 vCPUs (Intel Xeon).", "Together these used 24 vCPU-minutes."]}}